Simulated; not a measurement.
{"material": "amorphous Hf₃₁Y₂₉Zr₂₆Al₁₄ oxide", "nominal_atomic_percent": {"Al": 5.03, "Hf": 11.13, "O": 64.09, "Y": 10.41, "Zr": 9.34}, "how_its_cells_were_made": "The learned potential PET-MAD-S 1.6 cooled 6 melts of about 101 atoms (starting temperature 4400 to 4500 K) at 98 to 99 K/ps, with its pressure corrected to DFT's, to 45% of their starting temperature, and then to 300 K in a few ps. VASP, in r²SCAN+rVV10 without spin, then relaxed each glass's atoms and volume at 0 K. Springs kept the hot anions from pairing. So fast a quench leaves more disorder than a real glass has, and the composition may really crystallise or unmix.", "cell": "Number 4 of 6. One cell's values scatter about the glass's.", "atoms_in_the_cell": {"Al": 5, "Hf": 11, "O": 64, "Y": 11, "Zr": 9}, "structure": {"method": "A learned potential's quench, last relaxed in r²SCAN+rVV10 by our DFT code.", "cubic_cell_side_angstrom": 10.811, "positions_angstrom": {"Al": [[2.84, 7.11, 6.04], [8.81, 9.48, 8.54], [8.84, 4.64, 7.01], [7.9, 8.82, 2.95], [1.47, 6.63, 3.53]], "Hf": [[8.93, 1.67, 7.03], [4.22, 0.54, 2.94], [9.39, 4.99, 2.14], [9.59, 0.25, 0.82], [4.38, 8.21, 3.44], [3.85, 4.47, 3.49], [0.42, 4.31, 5.06], [0.99, 2.35, 2.14], [9.15, 7.21, 5.27], [6.62, 6.33, 1.73], [0.12, 6.95, 8.18]], "O": [[5.06, 9.96, 4.23], [8.13, 10.6, 7.26], [10.76, 0.6, 2.72], [4.42, 7.48, 5.26], [6.63, 4.95, 0.1], [8.25, 7.16, 3.4], [10.27, 3.37, 3.26], [7.98, 5.65, 5.85], [8.28, 1.29, 1.84], [9.6, 3.4, 5.93], [10.43, 5.77, 6.46], [0.98, 7.71, 2.14], [4.38, 3.11, 7.62], [4.62, 3.35, 2.08], [1.17, 5.35, 8.92], [10.8, 5.76, 0.72], [3.21, 9.56, 2.21], [8.0, 10.17, 4.03], [1.63, 3.35, 6.47], [6.2, 7.43, 0.0], [0.59, 9.76, 0.87], [3.65, 6.09, 7.35], [2.66, 1.32, 1.85], [6.27, 8.48, 2.29], [9.16, 5.35, 8.67], [7.52, 3.32, 7.48], [1.94, 0.01, 4.5], [7.24, 8.58, 8.9], [7.22, 8.18, 5.69], [9.61, 8.25, 7.02], [10.6, 5.91, 3.81], [3.57, 7.52, 0.28], [8.45, 10.57, 10.08], [10.36, 0.94, 5.77], [7.47, 4.64, 2.61], [0.18, 1.57, 0.14], [8.54, 6.63, 0.87], [3.8, 4.7, 9.83], [2.49, 5.6, 2.52], [10.1, 2.29, 8.51], [3.89, 8.78, 7.55], [7.47, 1.47, 5.4], [4.61, 9.63, 9.94], [8.94, 9.19, 1.55], [9.56, 7.91, 9.52], [2.59, 0.2, 9.88], [10.52, 8.79, 4.42], [5.36, 0.42, 6.87], [4.97, 6.23, 2.91], [6.29, 6.07, 8.3], [5.61, 2.28, 10.31], [1.97, 2.75, 9.17], [1.62, 3.65, 0.81], [1.92, 3.11, 3.9], [2.18, 0.5, 7.24], [2.33, 8.09, 4.2], [1.24, 7.81, 10.06], [5.59, 0.58, 1.64], [10.56, 10.28, 8.4], [2.1, 5.7, 5.06], [5.09, 4.47, 5.07], [4.15, 1.83, 4.59], [9.11, 3.64, 0.75], [1.47, 7.81, 6.98]], "Y": [[0.46, 9.75, 6.32], [10.6, 3.85, 10.02], [3.51, 2.48, 0.08], [5.74, 2.59, 6.02], [4.65, 7.38, 9.14], [2.21, 5.81, 0.33], [5.93, 6.27, 6.11], [6.5, 9.7, 0.2], [6.8, 2.88, 1.26], [9.07, 1.41, 3.91], [5.93, 3.97, 9.07]], "Zr": [[7.76, 6.73, 9.63], [2.78, 4.31, 7.99], [6.79, 10.14, 5.69], [10.37, 7.8, 0.63], [4.0, 10.55, 8.16], [2.56, 9.22, 0.19], [0.9, 1.03, 9.0], [1.02, 9.58, 3.09], [2.35, 1.67, 5.5]]}}, "density": {"method": "The volume that VASP's r²SCAN+rVV10 gave after the learned potential's quench.", "known_error": "It was 4% from the measured density (root mean square) in 45 oxide glasses and dense films.", "g_per_cm3": 6.47}, "thermal_conductivity": {"method": "Calculated by the harmonic theory of Allen and Feldman, in r²SCAN+rVV10 without spin, by our plane-wave PAW DFT code. That relaxed the cell's atoms again at its volume, to 0.003 eV/Å, and found its force constants by perturbation theory, at 500 eV and Γ. They were interpolated to 4×4×4 wavevectors, with the long-ranged forces of the Born charges. A mode's diffusivity sums its couplings to the others by the heat flux, and we gave that sum's delta function a Gaussian's standard deviation of 1.1 meV, which is four spacings of the lower half of the modes. The modes have Bose–Einstein statistics, and the structure is frozen at every temperature. Anharmonicity, the long free paths of sound waves, any electrons' heat and a film's interfaces are left out.", "known_error": "It usually reads low, and it failed its check on films. For about 55 bulk oxide glasses at room temperature, it gave a median 0.8 of the measured value, and 0.65 to 1.1 for eight in ten. About a quarter of those were measured as diffusivities, which we multiplied by our own heat capacities. For 19 oxide and nitride films the median was 0.8 too, but that range was 0.5 to 1.6, and it predicted the changes between one laboratory's films no better than assuming none. In–Zn and In–Ga–Zn oxides read 0.45 to 0.75, and no oxide of Hf or Zr could be checked. Other temperatures are nearly unchecked, and the cold values can be much lower still, as Si₃N₄'s was at 100 K.", "at_300_k_w_per_m_k": 0.878, "along_x_y_and_z_at_300_k_w_per_m_k": [0.85, 0.899, 0.884], "by_temperature_w_per_m_k": {"100 K": 0.424, "150 K": 0.599, "200 K": 0.726, "250 K": 0.815, "300 K": 0.878, "400 K": 0.955, "500 K": 0.997, "600 K": 1.02}}, "dielectric_response": {"method": "Perturbation theory in r²SCAN+rVV10 by our DFT code, on a shifted 2×2×2 mesh, with the ions' part from the harmonic modes at Γ. One soft mode can dominate that part in a cell.", "known_error": "These weren't themselves checked against measurements. In 356 oxide cells both constants were a median 2% above those of a method in VASP, whose static constant erred by about 25% against measured oxides. That one was 1.6 to 1.8 times too high for five of nine films with much La or Zr, and only 0.4 to 0.6 of the four highest measured constants, those of Nb₂O₅, SrTa₂O₆, LaLuO₃ and a bismuth borate.", "electronic_dielectric_constant": 4.16, "static_dielectric_constant": 20.5, "mean_born_charges_e": {"Al": 3.04, "Hf": 4.84, "O": -2.42, "Y": 3.85, "Zr": 4.91}}, "run_times": ["r²SCAN+rVV10 relaxation, perturbation theory with a field and Allen–Feldman sums in our DFT code (100 atoms): 756 s on 16 vCPUs (AMD EPYC)."]}